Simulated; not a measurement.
{"material": "amorphous SiO₂/largely crystalline HfO₂ with an oxide layer of 50% Ce and 50% Nb", "family": "dipole layers between amorphous silica and largely crystalline hafnia", "design": {"dopant": "Nb", "codopant": "Ce", "share": 50}, "added_cations_1e14_per_cm2": {"Ce": 3.63, "Nb": 3.63}, "method": "Learned potentials made this structure. NEP89 quenched the two films, and PET-MAD relaxed them, and then, with every mass set to 25 u, melted the middle of the stack at 5000 K, held it at 3200 K for 4.5 ps, cooled it to 1400 K in 9 ps and then to 100 K, and relaxed it. r²SCAN at 500 eV (PAW, Γ point, dipole correction) then relaxed it for up to 12 steps, towards 0.12 eV/Å. Atoms tagged 0 stayed where the potentials put them, and those tagged 2 moved as one body. The undoped stacks' and crystalline oxides' values were calculated beforehand in the DFT code, with the same PAW files. A threshold shift is the vacuum step of a blank, which is the same stack with a layer of HfO₂, less this stack's.", "check_against_measurements": "This method missed its check: for six elements, differences between mean shifts were 0.32 V off, where 0.25 was allowed and predicting no change gives 0.44. That supports a large change's direction, and not its size. The other quantities are unchecked. No measured shift was compared for Ce. No measured shift was compared for Nb.", "limits": "There is no silicon channel, gate metal or fixed charge, and the layer was put at the interface by hand. The potentials have no explicit long-range electrostatics. PET-MAD's energies favour large dipoles more than r²SCAN's do, so it probably exaggerates differences between layers. The slab's free faces can set its gap. The melt's height is fixed by an assumed volume for each oxide, which the added thickness mostly repeats.", "note": "This is one small glass. Its step scatters from glass to glass by 0.6 to 1.2 V, depending on the layer, so only the mean of many is a prediction. A state's shares are as the DFT code divides it among the atoms, and another division would give other shares.", "zero_of_the_shifts": "The blank only adds HfO₂ to HfO₂, which should shift nothing, yet its vacuum step lies 0.26 ± 0.05 V from that of the stack with no layer, for an unknown cause. So the zero of these shifts is unsure by about that much, and those from the blank were mostly more negative than the measured ones.", "threshold_shift_of_all_cells_V": {"mean": -0.477, "standard_error": 0.052, "cells": 123, "mean_from_the_stack_with_no_layer": -0.204}, "r2SCAN": {"vacuum_step_hafnia_less_silica_eV": -1.372, "slab_gap_eV": 1.589, "highest_filled_state_shares": {"Si": 0.0, "O": 0.95, "Hf": 0.05, "Nb": 0.0, "Ce": 0.0}, "lowest_empty_state_shares": {"Si": 0.0, "O": 0.03, "Hf": 0.0, "Nb": 0.0, "Ce": 0.96}, "threshold_shift_V": 0.41, "largest_force_left_eV_per_angstrom": 0.206, "dopants": {"Ce": {"effective_coordination_number": 4.65, "oxygen_bond_angstrom": 2.216, "share_of_its_oxygens_on_Si": 0.32, "share_of_its_oxygens_on_Hf": 0.37}, "Nb": {"effective_coordination_number": 4.53, "oxygen_bond_angstrom": 1.932, "share_of_its_oxygens_on_Si": 0.25, "share_of_its_oxygens_on_Hf": 0.5}}, "Si_O_Si_bridges": 43, "oxygens_on_one_Si": 10, "O_O_bonds": 0}, "structure_from_the_learned_potentials": {"cell_angstrom": [10.5, 10.5, 29.0], "elements": "Si O Si O O Si Si O Si O O O O Si O Si O O O O Si O Si O O Si Si Si O O O O Si O O Si O O O Si O O O Si O Si O O O O O O O Si Si O O O O O O O Si Si Si O Si O O Si O O Hf Hf Hf Hf Hf O O O Hf Hf O Hf Hf O O O O O O Hf O O O O O O Hf Hf O Hf O O O O O O Hf O O O Hf O Hf O Hf Hf O O O O O Hf O Hf O O O O O Hf Hf O Hf Hf O O O O O O O O O Nb O Ce O Nb O O Ce O O O Ce O O O O O O Nb O Nb O O Ce O", "tags": "11110010100100000000010111100001010100101010001010110011000111111111001122212222211122112112121211111212111212122212112122121212122112212111212211111111111111111111111111", "positions_angstrom": [[7.153, 4.763, 8.882], [8.54, 4.548, 12.352], [8.08, 1.48, 11.428], [9.4, 2.434, 11.055], [0.617, 8.298, 5.494], [5.634, 7.336, 8.175], [4.027, 4.802, 13.4], [6.863, 6.361, 8.624], [10.299, 7.62, 10.871], [8.092, 10.269, 7.57], [0.619, 5.64, 5.63], [5.032, 8.067, 9.477], [3.835, 1.949, 5.004], [0.667, 4.243, 6.46], [4.625, 6.351, 7.349], [8.202, 0.136, 5.976], [4.425, 3.103, 7.245], [7.179, 9.641, 5.164], [0.771, 4.534, 8.058], [8.822, 2.155, 8.205], [4.677, 1.736, 8.084], [5.977, 4.072, 9.829], [8.435, 2.931, 6.838], [2.525, 8.737, 9.445], [5.286, 4.505, 12.406], [1.61, 5.541, 11.472], [3.224, 1.263, 10.732], [1.352, 7.004, 6.09], [7.817, 1.752, 5.853], [5.42, 7.312, 5.002], [9.778, 3.491, 6.138], [0.085, 9.106, 10.239], [3.579, 0.453, 5.647], [4.274, 2.409, 11.452], [2.006, 3.444, 6.027], [3.884, 8.802, 10.352], [9.753, 10.49, 5.496], [1.272, 7.04, 7.724], [3.984, 7.982, 11.787], [5.799, 8.831, 5.569], [4.093, 10.34, 10.796], [2.869, 7.014, 5.542], [2.248, 1.407, 12.159], [7.788, 0.97, 8.619], [6.238, 1.427, 8.408], [0.658, 9.84, 5.992], [8.541, 4.556, 9.711], [2.009, 0.063, 5.437], [10.231, 6.573, 9.628], [0.725, 9.852, 7.601], [7.923, 0.505, 10.144], [8.94, 7.58, 11.734], [3.978, 0.544, 7.225], [3.627, 3.347, 5.85], [9.323, 4.086, 11.049], [1.641, 0.629, 9.975], [5.976, 8.555, 7.162], [4.214, 4.76, 5.251], [7.401, 4.099, 7.361], [1.003, 7.025, 11.826], [6.726, 8.291, 12.87], [3.643, 1.907, 9.275], [5.55, 3.35, 11.275], [1.014, 5.929, 8.846], [8.261, 7.787, 13.204], [3.835, 3.703, 14.63], [1.252, 9.756, 9.208], [6.82, 2.414, 11.686], [4.566, 9.791, 5.086], [4.319, 6.324, 5.746], [8.853, 0.124, 17.026], [2.196, 5.7, 9.945], [6.896, 4.477, 22.466], [9.484, 2.724, 23.564], [4.234, 9.726, 23.557], [10.441, 2.667, 19.878], [9.486, 9.724, 23.562], [8.337, 0.977, 23.99], [5.487, 6.225, 21.981], [2.766, 6.226, 22.177], [1.65, 4.477, 22.468], [5.455, 6.245, 19.74], [4.151, 4.555, 19.885], [0.106, 6.281, 19.912], [9.483, 6.223, 23.564], [5.528, 4.48, 23.94], [0.949, 7.843, 16.579], [4.105, 4.845, 17.173], [0.277, 7.979, 23.93], [0.04, 2.944, 14.091], [0.748, 0.447, 14.674], [1.65, 7.977, 22.46], [6.719, 6.026, 18.013], [8.336, 4.477, 23.992], [1.347, 0.966, 20.37], [0.277, 4.472, 23.938], [9.353, 4.418, 20.258], [8.78, 7.495, 16.468], [2.614, 0.954, 18.736], [9.292, 4.602, 14.2], [4.136, 1.061, 20.164], [6.899, 7.972, 22.462], [6.084, 7.813, 15.545], [2.763, 2.729, 22.18], [1.312, 2.573, 18.367], [1.4, 4.402, 20.258], [6.35, 4.624, 15.58], [0.239, 2.719, 21.982], [8.076, 4.481, 18.66], [8.018, 6.223, 22.17], [3.75, 9.688, 18.583], [5.484, 2.735, 21.981], [6.9, 0.977, 22.462], [2.763, 9.727, 22.169], [0.006, 9.56, 19.939], [5.526, 0.978, 23.929], [7.842, 1.125, 18.41], [5.392, 9.884, 19.833], [8.337, 7.97, 23.99], [1.587, 6.227, 18.339], [8.012, 2.728, 22.176], [3.087, 7.98, 23.987], [6.684, 1.039, 20.257], [4.234, 2.728, 23.567], [6.277, 10.259, 18.047], [1.648, 0.976, 22.463], [3.456, 8.272, 16.53], [3.086, 0.975, 23.988], [0.195, 5.83, 14.545], [0.236, 9.728, 21.977], [5.527, 7.977, 23.933], [2.569, 4.321, 18.487], [5.224, 2.808, 19.816], [3.086, 4.48, 23.997], [4.235, 6.227, 23.566], [0.17, 5.973, 16.56], [5.486, 9.722, 21.974], [5.335, 1.642, 15.94], [9.075, 2.776, 18.293], [6.688, 4.492, 20.266], [0.242, 6.222, 21.983], [9.432, 7.951, 19.854], [0.277, 0.972, 23.936], [8.009, 9.724, 22.18], [1.454, 7.985, 20.328], [2.495, 8.083, 18.034], [1.44, 4.34, 16.574], [10.072, 9.415, 15.897], [8.668, 0.663, 12.665], [5.076, 3.551, 16.272], [1.217, 9.739, 18.293], [3.845, 2.604, 18.24], [4.72, 10.125, 16.293], [8.78, 4.842, 16.151], [2.65, 4.95, 12.535], [9.178, 8.824, 14.027], [1.622, 2.423, 15.536], [4.346, 9.5, 14.172], [0.392, 4.469, 11.269], [6.51, 2.918, 18.143], [9.577, 5.787, 18.264], [9.329, 0.763, 19.78], [2.737, 0.882, 16.591], [7.261, 6.531, 16.098], [3.9, 7.18, 19.029], [4.959, 7.978, 13.428], [6.283, 8.043, 20.29], [4.325, 6.286, 14.021], [0.319, 0.952, 12.592], [7.989, 6.433, 14.114]]}, "structure_after_r2SCAN": {"cell_angstrom": [10.5, 10.5, 29.0], "elements": "Si O Si O O Si Si O Si O O O O Si O Si O O O O Si O Si O O Si Si Si O O O O Si O O Si O O O Si O O O Si O Si O O O O O O O Si Si O O O O O O O Si Si Si O Si O O Si O O Hf Hf Hf Hf Hf O O O Hf Hf O Hf Hf O O O O O O Hf O O O O O O Hf Hf O Hf O O O O O O Hf O O O Hf O Hf O Hf Hf O O O O O Hf O Hf O O O O O Hf Hf O Hf Hf O O O O O O O O O Nb O Ce O Nb O O Ce O O O Ce O O O O O O Nb O Nb O O Ce O", "tags": "11110010100100000000010111100001010100101010001010110011000111111111001122212222211122112112121211111212111212122212112122121212122112212111212211111111111111111111111111", "positions_angstrom": [[7.214, 4.781, 8.862], [8.567, 4.621, 12.26], [8.191, 1.577, 11.429], [9.51, 2.486, 10.982], [0.617, 8.298, 5.494], [5.634, 7.336, 8.175], [4.14, 5.042, 13.291], [6.863, 6.361, 8.624], [10.266, 7.612, 10.766], [8.092, 10.269, 7.57], [0.619, 5.64, 5.63], [5.035, 8.103, 9.457], [3.835, 1.949, 5.004], [0.667, 4.243, 6.46], [4.625, 6.351, 7.349], [8.202, 0.136, 5.976], [4.425, 3.103, 7.245], [7.179, 9.641, 5.164], [0.771, 4.534, 8.058], [8.822, 2.155, 8.205], [4.677, 1.736, 8.084], [6.066, 4.062, 9.796], [8.435, 2.931, 6.838], [2.533, 8.785, 9.412], [5.365, 4.692, 12.277], [1.638, 5.638, 11.446], [3.406, 1.398, 10.805], [1.352, 7.004, 6.09], [7.817, 1.752, 5.853], [5.42, 7.312, 5.002], [9.778, 3.491, 6.138], [0.068, 9.117, 10.194], [3.579, 0.453, 5.647], [4.506, 2.433, 11.477], [2.006, 3.444, 6.027], [3.891, 8.853, 10.316], [9.753, 10.49, 5.496], [1.272, 7.04, 7.724], [3.96, 8.052, 11.742], [5.799, 8.831, 5.569], [4.094, 10.395, 10.775], [2.869, 7.014, 5.542], [2.295, 1.641, 12.03], [7.788, 0.97, 8.619], [6.238, 1.427, 8.408], [0.658, 9.84, 5.992], [8.619, 4.575, 9.65], [2.009, 0.063, 5.437], [10.236, 6.556, 9.555], [0.725, 9.852, 7.601], [7.949, 0.576, 10.167], [8.839, 7.571, 11.486], [3.978, 0.544, 7.225], [3.627, 3.347, 5.85], [9.401, 4.132, 10.999], [1.521, 0.626, 9.966], [5.976, 8.555, 7.162], [4.214, 4.76, 5.251], [7.401, 4.099, 7.361], [0.976, 7.111, 11.754], [6.783, 8.598, 12.665], [3.642, 1.948, 9.292], [5.712, 3.452, 11.282], [1.043, 5.92, 8.825], [8.291, 7.99, 12.951], [3.976, 3.91, 14.467], [1.241, 9.759, 9.163], [6.977, 2.544, 11.759], [4.566, 9.791, 5.086], [4.319, 6.324, 5.746], [9.102, 0.6, 16.655], [2.234, 5.759, 9.922], [7.137, 4.914, 22.119], [9.725, 3.16, 23.218], [4.474, 10.163, 23.211], [10.682, 3.11, 19.547], [9.727, 10.16, 23.215], [8.578, 1.414, 23.643], [5.728, 6.661, 21.635], [3.007, 6.662, 21.83], [1.891, 4.914, 22.122], [5.646, 6.662, 19.442], [4.378, 4.954, 19.53], [0.374, 6.723, 19.579], [9.724, 6.659, 23.217], [5.768, 4.916, 23.594], [1.023, 8.18, 16.262], [4.383, 5.239, 16.833], [0.518, 8.415, 23.584], [-0.067, 3.228, 14.3], [0.872, 0.602, 14.203], [1.891, 8.414, 22.114], [6.862, 6.434, 17.735], [8.577, 4.914, 23.646], [1.588, 1.371, 20.025], [0.518, 4.909, 23.592], [9.614, 4.878, 19.905], [8.701, 8.028, 16.174], [2.839, 1.368, 18.386], [9.152, 4.817, 14.145], [4.362, 1.478, 19.812], [7.14, 8.408, 22.116], [6.065, 8.19, 15.272], [3.004, 3.165, 21.834], [1.564, 3.0, 18.078], [1.65, 4.842, 19.914], [6.609, 4.856, 15.235], [0.48, 3.156, 21.636], [8.342, 4.952, 18.312], [8.258, 6.659, 21.824], [3.994, 10.112, 18.198], [5.725, 3.171, 21.634], [7.141, 1.413, 22.116], [3.004, 10.164, 21.822], [0.247, 10.005, 19.601], [5.767, 1.415, 23.583], [8.088, 1.554, 18.063], [5.63, 10.304, 19.476], [8.578, 8.406, 23.643], [1.848, 6.618, 17.986], [8.253, 3.165, 21.829], [3.328, 8.417, 23.641], [6.92, 1.472, 19.9], [4.475, 3.165, 23.22], [6.519, 10.679, 17.7], [1.888, 1.413, 22.116], [3.543, 8.674, 16.159], [3.327, 1.412, 23.642], [0.121, 6.026, 14.271], [0.476, 10.164, 21.63], [5.768, 8.414, 23.587], [2.806, 4.72, 18.112], [5.465, 3.225, 19.488], [3.327, 4.916, 23.651], [4.476, 6.664, 23.22], [0.392, 6.257, 16.235], [5.727, 10.159, 21.627], [5.583, 1.956, 15.604], [9.299, 3.217, 17.987], [6.921, 4.907, 19.925], [0.483, 6.658, 21.637], [9.687, 8.4, 19.566], [0.518, 1.408, 23.59], [8.25, 10.16, 21.834], [1.72, 8.425, 19.956], [2.674, 8.48, 17.707], [1.691, 4.701, 16.231], [10.172, 9.73, 15.526], [8.829, 0.762, 12.633], [5.346, 3.851, 16.072], [1.454, 10.15, 17.932], [4.111, 2.988, 17.863], [4.912, 10.511, 15.969], [8.855, 5.276, 16.104], [2.705, 5.096, 12.508], [9.413, 8.937, 13.618], [1.78, 2.733, 15.021], [4.432, 9.843, 13.882], [0.454, 4.537, 11.254], [6.726, 3.345, 17.771], [9.808, 6.331, 17.955], [9.565, 1.183, 19.422], [2.896, 1.308, 16.202], [7.303, 6.937, 15.867], [4.134, 7.622, 18.666], [5.046, 8.243, 13.319], [6.5, 8.473, 19.944], [4.436, 6.515, 13.906], [0.452, 0.636, 12.114], [7.963, 6.703, 13.92]]}, "run_times": ["melt and quench of 2 cells with the learned potential PET-MAD, 64 runs (170 atoms): 2,594 to 6,460 s each on 4 vCPUs (AMD EPYC, Intel Xeon).", "r²SCAN relaxation, 128 runs (170 atoms): 470 to 13,228 s each on 16 vCPUs (AMD EPYC, Intel Xeon).", "HSE06 single point, 4 runs (170 atoms): 803 to 1,091 s each on 16 vCPUs (AMD EPYC)."]}